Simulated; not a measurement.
{"formula": "Y2O2Se", "space_group": "P-3m1", "property": "electric field gradients and quadrupole couplings", "method": {"name": "r²SCAN", "program": "dft", "known_error": "In our tests on 74 crystals, 83 quadrupole couplings of various elements lay typically 10% from the measured ones, and within 25% four times in five, though small ones can be far off."}, "notes": ["The gradients are for atoms at rest. Vzz is the tensor's principal value of largest size. A coupling is the size of eQVzz/h, for the isotope's tabulated quadrupole moment Q (Stone, IAEA, INDC(NDS)-0833, 2021).", "The remaining notes are on the crystal's structure and ground state.", "The gap in r²SCAN is typically 20 to 30% too narrow, by our tests."], "caution": "The crystal's structure or ground state is in some doubt; see the notes after the results.", "structure": {"cell": {"a": 3.833, "c": 6.804}, "sites": [["Y", "2d", "1/3", "2/3", 0.2912], ["O", "2d", "1/3", "2/3", 0.6254], ["Se", "1a", 0, 0, 0]], "relaxed_in": "r²SCAN", "starting_structure": "a calculated one from the Materials Project"}, "values": {"sites": {"Y": {"Vzz_1e21_V_per_m2": -0.063, "asymmetry": 0.0}, "O": {"Vzz_1e21_V_per_m2": -1.88, "asymmetry": 0.0, "Vzz_axis": "along c (towards a neighbouring Y)", "isotope": "17O", "quadrupole_coupling_size_MHz": 1.17, "highest_NQR_line_MHz": 0.35}, "Se": {"Vzz_1e21_V_per_m2": 6.41, "asymmetry": 0.0}}}, "ground_state": {"method": "r²SCAN", "program": "dft", "energy_above_hull_meV_per_atom": 0, "magnetic_order": "none"}, "notes_on_the_results": {"notes": ["By Löwdin's projections, O's p orbital along the axis of Vzz holds 1.69 electrons, and the two across it 1.66 each on average. These counts move charge from anions to cations, so they compare only between sites with like neighbours, and to about 0.03 electron. In our tests an imbalance of under 0.2 electron followed the gradient poorly.", "The remaining notes are on the crystal's structure and ground state.", "Learned potentials relaxed some other structures of this formula and put them higher, and DFT didn't calculate them, so one may still be lower."]}, "run_times": {"this_property": ["r²SCAN single point with electric field gradients (5 atoms, 576 k-points): 5 s on 4 vCPUs (AMD EPYC).", "r²SCAN single point (5 atoms, 576 k-points): 7 s on 4 vCPUs (AMD EPYC).", "Together these used 48 vCPU-seconds."]}}